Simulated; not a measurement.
{"series": "Scattering at the faces of Cu (fcc), with one adsorbed O in the cell", "what_changes": "the face", "about": "These values are gathered from the members' own records, and the series may have further members that aren't given here. A pair of members is compared in the methods that have both. The methods disagree on it if two put it in opposite orders, each by more than any stated margin, and it's otherwise too close to tell if one is within that margin. Signs are counted likewise. A percentage is null where the mean size is within the margin. Agreement between methods doesn't show that they're right.", "quantities": [{"quantity": "the defect's cross-section, in Å²", "methods_and_checks": ["Plane-wave PAW DFT in the DFT code gave the probabilities with which the face reflects each Bloch state at the Fermi level of a half-infinite crystal into each other one. Boltzmann's equation then gave what that costs a current along the face, with the crystal's own band velocities and one mean free path for all states. Nothing is fitted. Structures were relaxed in r²SCAN (with rVV10 under a sheet), in cells about 1 nm wide, but for steps and ordered layers. A learned potential first relaxed any defects and roughness, and annealed or melted any cover that was laid at random, which may have ordered. All methods share those structures. Faces and their endings were chosen by their geometry, and not by their energies. drift_lost is 0 for a face that keeps every electron's velocity along it, and 1 for a diffuse one, and it passes 1 where electrons are turned back. One minus it is the specularity that gives a thick film the same resistivity under Fuchs' boundary condition on this crystal's own Fermi surface. That isn't the one that the free-electron formula would fit, nor the share that keeps its wavevector. The added resistivity times the thickness is for one such face on a film that is much thicker than the mean free path, and doesn't depend on that path. Both are means over the current's directions in the face, unless one is named. A point defect's cross-section is the rise in drift_lost over the flat bare face's, times the area for each defect. The atoms are frozen. Left out are roughness on scales beyond the cell, any conduction by surface states or by a covering layer itself, collisions while an electron lingers at the face, and a thin film's own quantised bands. This method missed its lab check. The main method differed from 14 measured rises in resistivity of thin single-crystal films, of 6 elemental metals, by a factor of 1.8 on average (all too low), with a guessed roughness or cover and the other face diffuse. In the one magnet it was over fourfold too low. It differed from 12 measured effects of covering or roughening a face by a factor of 2.0 on average, and on differences between one metal's covers did hardly better than predicting none. Nearly all of those measurements are from one laboratory. No compound has a firm check. Earlier calculations of scattering at faces missed too. For adsorbates in eight small cells, a cutoff of 570 eV, a thicker slab and a denser self-consistent mesh each moved drift_lost by at most 1.5%, four times the summed k-points by at most 3% (but one bare face's by 7%), and a deeper and finer relaxation by at most 6%. Cells 1.5 times as wide moved it by at most 3% for four rough faces and by +13% for an oxidised one, and raised four lone adsorbates' cross-sections by 0 to 23%. A smearing of 0.2 eV can itself change a face's reflections. Quantum wave packets, in tight-binding models fitted to DFT, were run on wide unrelaxed films 4 to 10 nm thick, with a lifetime of 15 fs. Their rise over the bulk's resistivity was the following multiple of this model's for the same finite film: 1.07 to 1.4 for rough Cu(111) and Cu(100), 1.4 to 1.6 for rough Rh(111), 1.6 to 2.4 for rough Mo(100), 0.8 to 0.9 for flat Cu(111), 1.2 to 1.3 for flat Rh(111), and 1.6 to 1.9 for flat Mo(100). On flat Cu(100) they gave a rise of 2 to 4%, where this model gives under 0.5%."], "members": [{"member": "Cu(111)", "note": "It has one in each 89 Å².", "r²SCAN": 21.8, "PBEsol": 21.8, "LAK": 21.6}, {"member": "Cu(100)", "note": "It has one in each 102 Å².", "r²SCAN": 37.6, "PBEsol": 37.3, "LAK": 38.1}, {"member": "Cu(110)", "note": "It has one in each 108 Å².", "r²SCAN": 31.0, "PBEsol": 30.7, "LAK": 31.2}], "agreement": {"margin": 1.5, "all methods": {"on_each_member's_sign": {"agree": 3, "disagree": 0}, "on_each_pair's_order": {"agree": 3, "disagree": 0}}, "PBEsol against r²SCAN": {"on_each_member's_sign": {"agree": 3, "disagree": 0}, "on_each_pair's_order": {"agree": 3, "disagree": 0}, "mean_difference": -0.2, "mean_absolute_difference_as_percent_of_the_mean_size": 0.7, "mean_absolute_difference_in_changes_between_members_as_percent_of_their_mean_size": 1.9}, "LAK against r²SCAN": {"on_each_member's_sign": {"agree": 3, "disagree": 0}, "on_each_pair's_order": {"agree": 3, "disagree": 0}, "mean_difference": 0.167, "mean_absolute_difference_as_percent_of_the_mean_size": 1.0, "mean_absolute_difference_in_changes_between_members_as_percent_of_their_mean_size": 4.4}}}, {"quantity": "the rise in resistivity times thickness for one defect on each nm², in µΩ cm nm", "methods_and_checks": ["Plane-wave PAW DFT in the DFT code gave the probabilities with which the face reflects each Bloch state at the Fermi level of a half-infinite crystal into each other one. Boltzmann's equation then gave what that costs a current along the face, with the crystal's own band velocities and one mean free path for all states. Nothing is fitted. Structures were relaxed in r²SCAN (with rVV10 under a sheet), in cells about 1 nm wide, but for steps and ordered layers. A learned potential first relaxed any defects and roughness, and annealed or melted any cover that was laid at random, which may have ordered. All methods share those structures. Faces and their endings were chosen by their geometry, and not by their energies. drift_lost is 0 for a face that keeps every electron's velocity along it, and 1 for a diffuse one, and it passes 1 where electrons are turned back. One minus it is the specularity that gives a thick film the same resistivity under Fuchs' boundary condition on this crystal's own Fermi surface. That isn't the one that the free-electron formula would fit, nor the share that keeps its wavevector. The added resistivity times the thickness is for one such face on a film that is much thicker than the mean free path, and doesn't depend on that path. Both are means over the current's directions in the face, unless one is named. A point defect's cross-section is the rise in drift_lost over the flat bare face's, times the area for each defect. The atoms are frozen. Left out are roughness on scales beyond the cell, any conduction by surface states or by a covering layer itself, collisions while an electron lingers at the face, and a thin film's own quantised bands. This method missed its lab check. The main method differed from 14 measured rises in resistivity of thin single-crystal films, of 6 elemental metals, by a factor of 1.8 on average (all too low), with a guessed roughness or cover and the other face diffuse. In the one magnet it was over fourfold too low. It differed from 12 measured effects of covering or roughening a face by a factor of 2.0 on average, and on differences between one metal's covers did hardly better than predicting none. Nearly all of those measurements are from one laboratory. No compound has a firm check. Earlier calculations of scattering at faces missed too. For adsorbates in eight small cells, a cutoff of 570 eV, a thicker slab and a denser self-consistent mesh each moved drift_lost by at most 1.5%, four times the summed k-points by at most 3% (but one bare face's by 7%), and a deeper and finer relaxation by at most 6%. Cells 1.5 times as wide moved it by at most 3% for four rough faces and by +13% for an oxidised one, and raised four lone adsorbates' cross-sections by 0 to 23%. A smearing of 0.2 eV can itself change a face's reflections. Quantum wave packets, in tight-binding models fitted to DFT, were run on wide unrelaxed films 4 to 10 nm thick, with a lifetime of 15 fs. Their rise over the bulk's resistivity was the following multiple of this model's for the same finite film: 1.07 to 1.4 for rough Cu(111) and Cu(100), 1.4 to 1.6 for rough Rh(111), 1.6 to 2.4 for rough Mo(100), 0.8 to 0.9 for flat Cu(111), 1.2 to 1.3 for flat Rh(111), and 1.6 to 1.9 for flat Mo(100). On flat Cu(100) they gave a rise of 2 to 4%, where this model gives under 0.5%."], "members": [{"member": "Cu(111)", "note": "It has one in each 89 Å².", "r²SCAN": 2.54, "PBEsol": 2.52, "LAK": 2.54}, {"member": "Cu(100)", "note": "It has one in each 102 Å².", "r²SCAN": 4.29, "PBEsol": 4.28, "LAK": 4.34}, {"member": "Cu(110)", "note": "It has one in each 108 Å².", "r²SCAN": 4.07, "PBEsol": 4.03, "LAK": 4.11}], "agreement": {"margin": 0.2, "all methods": {"on_each_member's_sign": {"agree": 3, "disagree": 0}, "on_each_pair's_order": {"agree": 3, "disagree": 0}}, "PBEsol against r²SCAN": {"on_each_member's_sign": {"agree": 3, "disagree": 0}, "on_each_pair's_order": {"agree": 3, "disagree": 0}, "mean_difference": -0.0233, "mean_absolute_difference_as_percent_of_the_mean_size": 0.6, "mean_absolute_difference_in_changes_between_members_as_percent_of_their_mean_size": 1.7}, "LAK against r²SCAN": {"on_each_member's_sign": {"agree": 3, "disagree": 0}, "on_each_pair's_order": {"agree": 3, "disagree": 0}, "mean_difference": 0.03, "mean_absolute_difference_as_percent_of_the_mean_size": 0.8, "mean_absolute_difference_in_changes_between_members_as_percent_of_their_mean_size": 2.9}}}]}